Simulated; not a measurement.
{"formula": "MgCr2Se4", "space_group": "Fd-3m", "property": "band gap", "method": {"name": "HSE06, without phonons or spin–orbit coupling", "program": "dft", "known_error": "In our tests on 44 magnetic insulators of 3d metals, HSE06 missed the measured gap, mostly an edge of absorption, by 0.7 eV on average, and was usually too wide."}, "notes": ["The least direct gap is taken within one spin.", "HSE06's band edges were sought on its k-mesh, at points where the ground state's bands lie at or near their edges, and where its own levels pointed to a narrower gap. So a place that symmetry doesn't fix is usually taken from those bands, and is only rough.", "HSE06 can open a false gap in a magnetic chalcogenide, pnictide or intermetallic compound of V, Cr, Fe, Co or Ni that is really a metal, or make a real gap far too wide: in one of our tests three times the measured one.", "Coordinates of k are in the reciprocal axes of the conventional cell.", "The remaining notes are on the crystal's structure and ground state.", "r²SCAN can choose the wrong magnetic order, or give one to a crystal that really has none."], "structure": {"origin_choice": 2, "cell": {"a": 10.717}, "sites": [["Mg", "8a", 0.125, 0.125, 0.125], ["Cr", "16d", 0.5, 0.5, 0.5], ["Se", "32e", 0.2623, 0.2623, 0.2623]], "relaxed_in": "r²SCAN", "starting_structure": "a calculated one from the Materials Project"}, "values": {"band_gap_eV": 1.56, "gap_type": "indirect", "valence_top_at": "Γ", "conduction_bottom_at": "near k = (0.92, 0, 0)", "least_direct_gap_eV": 2.11, "least_direct_gap_at": "near k = (0.8, 0, 0)"}, "ground_state": {"method": "r²SCAN", "program": "dft", "energy_above_hull_meV_per_atom": 0, "band_gap_eV": 1.17, "magnetic_order": "ferromagnetic"}, "notes_on_the_results": {"notes": ["Both edges belong to the majority spin."]}, "run_times": {"this_property": ["HSE06 single point with band energies (14 atoms, 3×3×3 k-mesh, bands at 5 k-points, spin-polarised): 66 s on 16 vCPUs (Intel Xeon).", "PBEsol+U single point, 6 runs (14 atoms, 2×2×2 k-mesh, spin-polarised): 5 to 24 s each on 4 vCPUs, summing to 59 s.", "PBEsol+U search for the lowest filling of the orbitals (14 atoms, 2×2×2 k-mesh, spin-polarised, light settings): 3 s on 4 vCPUs (AMD EPYC 9R45).", "HSE06 single point with band energies (14 atoms, 3×3×3 k-mesh, bands at 5 k-points, spin-polarised): 3.9 min on 16 vCPUs (AMD EPYC).", "Together these used 84 vCPU-minutes."]}}